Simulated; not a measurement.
{"formula": "InSb2Se3", "space_group": "P-3m1", "property": "orbital make-up of the electronic states", "method": {"name": "r²SCAN+rVV10, with Löwdin's projections of the states", "program": "our DFT code", "known_error": "In our tests on 61 crystals, our DFT code and VASP agreed within 0.05 eV on a centre and 1 point on a share nine times in ten, but another choice of orbitals often changes a share by 10 to 60% of itself, and typically moves a centre by 0.1 eV, or by 0.3 for an early metal's d and 0.7 for a metal's p."}, "notes": ["Our DFT code projects the states on free atoms' orbitals, made orthogonal by Löwdin's method, and our own script averages over energy, so counts and shares are approximate.", "A shell's centre is the mean energy of the middle 80% of its filled states, over all its element's atoms, and its marks are the means around their 10% and 90% points. Its count includes its share of the bonds, so a formally empty shell has one too.", "Energies are from the Fermi level, and states are counted down to −17 eV. A shell may have gaps between its marks, so its centre is a mean and needn't be a level. Weight in a distant band can pull a mark far out, and the centre too.", "Densities of states are of both spins, and are converged to about 5%, except beside narrow peaks and in dips. Those at the Fermi level are averaged over about 0.1 eV, so beside a steep edge they take in its tail.", "The rest of the states lies in shells that aren't named, such as most elements' outer s, or in no orbital, as between the atoms.", "These states are calculated without spin–orbit coupling, which would split In 5p, Sb 5p and Se 4p.", "The remaining notes are on the crystal's structure and ground state.", "The ground state's two gaps alone don't show whether spin–orbit coupling has inverted the bands."], "caution": "The crystal's structure or ground state is in some doubt; see the notes after the results.", "values": {"filled_shells": {"In 5s": {"electrons_per_atom": 1.0, "centre_eV": -6.6, "lower_mark_eV": -12.0, "upper_mark_eV": -4.1}, "In 5p": {"electrons_per_atom": 1.6, "centre_eV": null, "lower_mark_eV": null, "upper_mark_eV": -2.4}, "Sb 5s": {"electrons_per_atom": 1.9, "centre_eV": -9.16, "lower_mark_eV": -12.5, "upper_mark_eV": -2.7}, "Sb 5p": {"electrons_per_atom": 2.8, "centre_eV": null, "lower_mark_eV": null, "upper_mark_eV": -1.4}, "Se 4p": {"electrons_per_atom": 4.5, "centre_eV": -3.51, "lower_mark_eV": -6.5, "upper_mark_eV": -1.6}}, "states_at_the_fermi_level_per_eV_per_atom": 0.013, "mean_states_per_eV_per_atom_in_ranges_from_the_fermi_level": {"−1.5 to 0 eV": 0.23, "−0.3 to 0 eV": 0.029, "0 to 0.3 eV": 0.057, "0 to 1.5 eV": 0.37}, "shares_at_the_fermi_level_percent": {"Sb 5p": 49, "Se 4p": 25, "Sb 5s": 6, "In 5s": 6, "In 5p": 2, "the rest": 11}, "states_at_the_fermi_level_per_eV_per_atom_of_its_element": {"In 5s": 0.004, "In 5p": 0.002, "Sb 5s": 0.002, "Sb 5p": 0.02, "Se 4p": 0.007}}, "structure": {"cell": {"a": 4.046, "c": 23.286}, "sites": [["In", "2c", 0, 0, 0.1202], ["Sb", "2d", "1/3", "2/3", 0.2771], ["Sb", "2d", "1/3", "2/3", 0.5349], ["Se", "2c", 0, 0, 0.3428], ["Se", "2d", "1/3", "2/3", 0.0649], ["Se", "2d", "1/3", "2/3", 0.8024]], "relaxed_in": "r²SCAN+rVV10", "starting_structure": "a calculated one, made by putting other elements into a structure from the Materials Project or the Crystallography Open Database and relaxing it with the learned potential PET-OMat"}, "ground_state": {"method": "r²SCAN+rVV10", "program": "our DFT code", "energy_above_hull_meV_per_atom": 26, "magnetic_order": "none"}, "notes_on_the_results": {"notes": ["Part of In 5p lies far down, among the s bands, which pull its lower mark down to −14.1 eV, and can pull its centre too, which comes out at −6.45 eV, so neither is given as a value.", "Part of Sb 5p lies far down, among the s bands, which pull its lower mark down to −9.6 eV, and can pull its centre too, which comes out at −3.92 eV, so neither is given as a value.", "Within 1.5 eV of the Fermi level the density of states, per eV and atom and averaged over about 0.1 eV, is highest (0.73) at +0.65 eV. It stays above half of that from +0.38 to +0.83 eV. Within 1.5 eV of the Fermi level it is lowest (0.010) at +0.05 eV.", "The remaining notes are on the crystal's structure and ground state.", "The ground state's bands, in r²SCAN+rVV10, touch or overlap only slightly, and that functional can close a real gap."]}, "run_times": {"this_property": ["Our DFT code, r²SCAN+rVV10 single point with density of states (12 atoms, 192 k-points, 1,083-point k-mesh for the density of states): 32 s on 16 vCPUs (AMD EPYC)."]}}